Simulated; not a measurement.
{"formula": "Na3VO3S", "space_group": "R3c", "property": "vacancy", "of": {"defect": "O vacancy", "charge": 0}, "method": {"name": "r²SCAN supercell, relaxed in a fixed cell", "program": "dft", "known_error": "In 25 pure metals the vacancy's energy was 0.3 eV from the measured one on average and up to 1.1 eV off, and O's in twelve oxides 0.8 eV and up to 1.9; no alloy or metallic compound was checked, and of magnetic compounds only two oxides, whose O vacancies were 0.3 and 0.9 eV too high."}, "notes": ["It is in a supercell of 64 atoms that repeats every 10.6 Å.", "In the compound the chemical potential of O is at most its element's, and wherever it is lower, the vacancy costs less by as much.", "Only the neutral defect was calculated, though in a crystal with a gap a charged one may cost less.", "The remaining notes are on the crystal's structure and ground state.", "In a chromate or an alkali metal's vanadate, the gap in r²SCAN can be too wide, as four were by 15 to 23% in our tests."], "values": {"formation_energy_with_its_atom_put_in_its_element_eV": 5.39, "the_same_with_no_atom_moved_eV": 5.72, "element_as": "O₂ molecules", "change_of_net_moment_muB": 0.0}, "structure": {"cell": {"a": 8.51, "c": 12.164}, "sites": [["Na", "18b", -0.0003, 0.309, 0], ["V", "6a", 0, 0, 0.2176], ["O", "18b", 0.0002, 0.1888, 0.1742], ["S", "6a", 0, 0, 0.4009]], "relaxed_in": "r²SCAN", "starting_structure": "a calculated one from the Materials Project"}, "ground_state": {"method": "r²SCAN", "program": "dft", "energy_above_hull_meV_per_atom": 0, "magnetic_order": "none"}, "notes_on_the_results": {"notes": ["Relaxing moves the nearest atom, V, by 0.20 Å outwards.", "The crystal's gap in r²SCAN is 3.39 eV, and the vacancy leaves 2.0 electrons in it, about 2.2 eV above the valence band.", "A learned potential (PET-OMat) gave DFT its first guess. It also pushed the atoms around this vacancy to look for other minima, and the lowest that it reached in that way led DFT to the same energy as another starting structure."]}, "run_times": {"this_property": ["The learned potential PET-OMat, relaxations of a supercell with a vacancy (63 atoms, 1 defect position): 72 s on 16 vCPUs (Intel Xeon).", "r²SCAN relaxation in a fixed cell, 3 runs (2×2×2 k-mesh): from 35 s (63 atoms, 6 steps) to 47 s (64 atoms, 4 steps) on 16 vCPUs (Intel Xeon), summing to 2.0 min.", "r²SCAN single point, 6 runs (63 atoms): from 21 s (2×2×2 k-mesh) to 64 s (2×2×2 k-mesh, spin-polarised) on 16 vCPUs (Intel Xeon), summing to 4.2 min.", "r²SCAN single point, 2 runs (16 atoms): 9 s (32 k-points) and 16 s (108 k-points) on 4 vCPUs (Intel Xeon).", "Together these used 2.0 vCPU-hours.", "Its runs, timed or not, include those on the perfect crystal, but not any shared ones behind its element's energy."]}}